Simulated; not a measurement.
{"formula": "BaYAuTe3", "space_group": "P2_1/m", "property": "Bader charges", "method": {"name": "r²SCAN+rVV10, with Bader's analysis of the density", "program": "our DFT code", "known_error": "In our tests on over 100 crystals, our DFT code's and VASP's mean charges of an element differed by 0.01 e in the median, and by about 0.3 e at most, in perchlorates, where our DFT code's match a calculation with all the electrons."}, "notes": ["Sites are numbered by element in the order of the structure's list, and are given only where an element's atoms differ by 0.05 e or more.", "A Bader charge is not an oxidation state: in a salt it's usually smaller, and in an alloy it also counts how the atoms share the space.", "Our own script averages the atoms' charges, and gives any maximum of the density on a bond between two like atoms of a non-metal or metalloid to those atoms.", "The values leave out spin–orbit coupling.", "The remaining notes are on the crystal's structure and ground state.", "Without spin–orbit coupling, a narrow gap in r²SCAN+rVV10 of a compound of Sb, Te, Hg or Tl can be too wide as well as too narrow."], "caution": "The crystal's structure or ground state is in some doubt; see the notes after the results.", "values": {"mean_charges_e": {"Ba": 1.4, "Y": 1.86, "Au": -0.31, "Te": -0.99}, "charges_of_unlike_sites_e": {"Te1": -1.05, "Te2": -1.3, "Te3": -0.61}, "mean_basin_volumes_Å3": {"Ba": 28.1, "Y": 16.2, "Au": 24.4, "Te": 42.6}}, "structure": {"cell": {"a": 9.077, "b": 4.457, "c": 10.056, "beta": 105.08}, "sites": [["Ba", "2e", 0.1985, 0.25, 0.256], ["Y", "2e", 0.6796, 0.25, 0.1608], ["Au", "2e", 0.0823, 0.25, 0.5861], ["Te", "2e", 0.0978, 0.25, 0.8697], ["Te", "2e", 0.5565, 0.25, 0.8421], ["Te", "2e", 0.7471, 0.25, 0.4711]], "relaxed_in": "r²SCAN+rVV10", "starting_structure": "a calculated one from the Alexandria database"}, "ground_state": {"method": "r²SCAN+rVV10", "program": "our DFT code", "energy_above_hull_meV_per_atom": 18, "magnetic_order": "none"}, "notes_on_the_results": {"notes": ["The remaining notes are on the crystal's structure and ground state.", "The crystal lies 18 meV per atom above another structure of this formula, one from Alexandria in space group Cmcm."]}, "run_times": {"this_property": ["Our DFT code, r²SCAN+rVV10 single point with Bader charges (12 atoms, 100 k-points): 21 s on 16 vCPUs (AMD EPYC)."]}}